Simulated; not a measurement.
{"formula": "Hf2Mn2Si2C", "space_group": "C2/m", "property": "orbital make-up of the electronic states", "method": {"name": "r²SCAN, with Löwdin's projections of the states", "program": "our DFT code", "known_error": "In our tests on 61 crystals, our DFT code and VASP agreed within 0.05 eV on a centre and 1 point on a share nine times in ten, but another choice of orbitals often changes a share by 10 to 60% of itself, and typically moves a centre by 0.1 eV, or by 0.3 for an early metal's d and 0.7 for a metal's p."}, "notes": ["Our DFT code projects the states on free atoms' orbitals, made orthogonal by Löwdin's method, and our own script averages over energy, so counts and shares are approximate.", "A shell's centre is the mean energy of the middle 80% of its filled states, over all its element's atoms, and its marks are the means around their 10% and 90% points. Its count includes its share of the bonds, so a formally empty shell has one too.", "Energies are from the Fermi level, and states are counted down to −12 eV, or −17 for Hf 5d, Si 3p and C 2p. A shell may have gaps between its marks, so its centre is a mean and needn't be a level. Weight in a distant band can pull a mark far out, and the centre too.", "Densities of states are of both spins, and are converged to about 5%, except beside narrow peaks and in dips. Those at the Fermi level are averaged over about 0.1 eV, so beside a steep edge they take in its tail.", "The rest of the states lies in shells that aren't named, such as most elements' outer s, or in no orbital, as between the atoms. Most metals' empty p shells aren't projected on, so their neighbours' counts and shares take in part of that weight.", "These states are calculated without spin–orbit coupling, which would split Hf 5d.", "The remaining notes are on the crystal's structure and ground state.", "r²SCAN can give a metal moments that are too large, or that the real one lacks, and can choose the wrong order."], "structure": {"cell": {"a": 10.159, "b": 3.589, "c": 6.458, "beta": 125.12}, "sites": [["Hf", "4i", 0.4353, 0, 0.7109], ["Mn", "4i", 0.2075, 0, 0.0942], ["Si", "4i", 0.1406, 0, 0.6686], ["C", "2a", 0, 0, 0]], "relaxed_in": "r²SCAN", "starting_structure": "a calculated one from the Alexandria database"}, "values": {"filled_shells": {"Hf 5d": {"electrons_per_atom": 3.1, "centre_eV": -3.09, "lower_mark_eV": null, "upper_mark_eV": -0.5}, "Mn 3d": {"electrons_per_atom": 5.9, "centre_eV": -2.4, "lower_mark_eV": -4.9, "upper_mark_eV": -0.6}, "Si 3p": {"electrons_per_atom": 3.0, "centre_eV": -3.93, "lower_mark_eV": -7.1, "upper_mark_eV": -1.7}, "C 2p": {"electrons_per_atom": 3.3, "centre_eV": -4.36, "lower_mark_eV": -6.0, "upper_mark_eV": -2.2}}, "states_at_the_fermi_level_per_eV_per_atom": 0.41, "mean_states_per_eV_per_atom_in_ranges_from_the_fermi_level": {"−1.5 to 0 eV": 0.62, "−0.3 to 0 eV": 0.5, "0 to 0.3 eV": 0.34, "0 to 1.5 eV": 0.49}, "shares_at_the_fermi_level_percent": {"Mn 3d": 54, "Hf 5d": 29, "Si 3p": 8, "C 2p": 4, "the rest": 5}, "states_at_the_fermi_level_per_eV_per_atom_of_its_element": {"Hf 5d": 0.43, "Mn 3d": 0.78, "Si 3p": 0.11, "C 2p": 0.12}}, "ground_state": {"method": "r²SCAN", "program": "our DFT code", "energy_above_hull_meV_per_atom": 118, "magnetic_order": "antiferromagnetic"}, "notes_on_the_results": {"notes": ["Part of Hf 5d lies far down, among the s bands, which pull its lower mark down to −8.3 eV, so that isn't given as a value.", "Within 1.5 eV of the Fermi level the density of states, per eV and atom and averaged over about 0.1 eV, is highest (0.95) at −1.35 eV. Within 1.5 eV of the Fermi level it is lowest (0.31) at +0.15 eV."]}, "run_times": {"this_property": ["Our DFT code, r²SCAN single point with density of states (14 atoms, 484 k-points, 2,527-point k-mesh for the density of states, spin-polarised): 3.2 min on 16 vCPUs (AMD EPYC)."]}}